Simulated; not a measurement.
{"material": "amorphous Sn₅₃Zn₂₂Si₁₅In₁₀ oxide", "family": "amorphous oxide semiconductors", "design": {"base": "Sn", "second": "In", "second_percent": 10, "third": "Zn", "third_percent": 22, "fourth": "Si", "fourth_percent": 15}, "nominal_atomic_percent": {"In": 3.66, "O": 63.37, "Si": 5.49, "Sn": 19.41, "Zn": 8.06}, "method": "One cell of this glass, which learned potentials quenched from the melt and DFT then relaxed. One cell's values scatter about the glass's. Springs kept the hot anions from pairing. So fast a quench leaves more disorder than a real glass has, and the composition may really crystallise or unmix. VASP then calculated the cells in r²SCAN+rVV10 at one k-point, without spin. A cell counts as relaxed if no force is over 0.15 eV/Å. A learned potential proposes how the ions follow a strain or a field, and directions in which it slides are pinned. That can leave one cell's modulus a fifth too high. The moduli are Voigt's averages, an upper bound. Neighbours are counted within 1.32 times the cation's usual distance to its three nearest anions, and their means are over the cations. The mean bond length averages each kind of bond's median. The formation energy is from the elements' crystals and molecules, whose runs had their own cutoff and k-meshes, with no correction. The electrons' responses are plain r²SCAN's. The spectrum is of independent electrons on a finer mesh, with the empty bands raised by HSE06's shift. Tauc's line is fitted where α is 30,000 to 200,000 per cm, and no gap is given where it ends well below the cells' lowest transitions. The index is at 633 nm, from ε∞ in a finite field, with that spectrum's dispersion.", "check_against_measurements": {"summary": "Against measurements on dense films and bulk glasses of oxides and oxynitrides, this method's mean error, and its root-mean-square error in a change, were: density 1% low and 5% (45 cases); Young's modulus 18% low and 21% (29 cases); index 1% high and 3% (34 cases); dielectric constant κ 3% low and 37% (76 cases); Tauc gap 13% low and 23% (31 cases, and 1 with no value). Over amorphous materials of all sorts, they were 1% high and 2% for 50 bond lengths, and 1% high and 13% for 53 coordination numbers. No formation energy or thermal conductivity was compared.", "properties": {"density": {"bar": "met", "least_change_taken_as_resolved": "12%"}, "Young's modulus": {"bar": "missed, with an error in a change of 21% (23% among films), against a bar of 11% and 64% for predicting no change", "least_change_taken_as_resolved": "26%"}, "refractive index": {"bar": "missed, with an error in a change of 4.1% among films, against a bar of 3.5% and 19% for predicting no change", "least_change_taken_as_resolved": "7%"}, "dielectric constant κ": {"bar": "missed, with an error in a change of 37% (45% among films), against a bar of 15% and 90% for predicting no change", "least_change_taken_as_resolved": "57%"}, "mean bond length": {"bar": "missed, with an error in a change of 2.7% among films, against a bar of 2% and 22% for predicting no change", "least_change_taken_as_resolved": "4%"}, "mean coordination number": {"bar": "missed, with an error in a change of 13% (15% among films), against a bar of 10% and 69% for predicting no change", "least_change_taken_as_resolved": "17%"}}}, "atoms_in_the_cell": {"In": 4, "O": 64, "Si": 6, "Sn": 19, "Zn": 8}, "density_g_per_cm3": 5.992, "youngs_modulus_gpa": 125.183, "mean_coordination": 5.432, "mean_bond_length_angstrom": 2.017, "formation_energy_ev_per_atom": -1.943, "bulk_modulus_gpa": 118.208, "shear_modulus_gpa": 47.292, "failures": [], "structure_from_the_learned_potential": {"cubic_cell_side_angstrom": 10.725, "positions_angstrom": {"In": [[9.023, 6.401, 2.8], [8.268, 9.282, 3.699], [2.915, 5.707, 4.807], [8.205, 0.74, 6.31]], "O": [[3.255, 0.179, 8.26], [3.934, 7.622, 4.61], [3.927, 8.865, 10.002], [10.096, 1.448, 7.4], [6.683, 10.233, 5.333], [8.644, 0.401, 0.217], [4.551, 10.312, 2.737], [10.463, 2.147, 10.42], [4.213, 4.88, 6.162], [7.394, 5.825, 1.397], [7.183, 10.69, 2.618], [3.256, 3.106, 2.005], [10.277, 10.636, 2.549], [2.225, 8.604, 8.015], [7.715, 5.17, 4.107], [6.634, 9.39, 10.414], [1.558, 0.575, 6.023], [9.296, 7.328, 4.729], [4.05, 10.109, 5.437], [9.436, 10.289, 5.081], [9.611, 5.236, 10.367], [7.682, 3.004, 10.699], [10.524, 2.203, 4.69], [3.639, 5.88, 8.754], [10.694, 10.482, 9.437], [2.296, 3.002, 6.749], [1.254, 4.673, 4.121], [2.717, 5.534, 2.391], [8.712, 2.461, 2.248], [5.85, 4.072, 8.889], [0.451, 8.726, 0.466], [5.014, 8.93, 7.665], [6.803, 4.347, 6.438], [2.31, 6.853, 0.159], [5.308, 7.648, 1.394], [4.528, 2.03, 4.786], [2.449, 8.6, 2.114], [0.905, 3.982, 1.221], [6.17, 6.859, 9.674], [7.438, 2.081, 4.839], [8.31, 4.82, 8.366], [8.578, 7.862, 9.577], [7.943, 10.355, 8.086], [4.774, 2.171, 7.492], [8.632, 8.214, 1.93], [5.032, 0.864, 0.313], [1.573, 6.476, 6.23], [10.42, 9.037, 7.354], [9.472, 4.211, 5.779], [9.606, 6.462, 7.231], [2.026, 0.958, 0.614], [6.633, 7.877, 4.05], [6.967, 7.536, 6.747], [4.718, 4.991, 0.73], [2.276, 0.509, 3.412], [5.715, 2.155, 2.423], [7.668, 2.245, 7.958], [0.529, 6.612, 2.145], [9.949, 4.596, 2.712], [0.196, 4.201, 8.216], [1.1, 8.997, 4.618], [0.379, 6.601, 9.063], [3.227, 3.051, 9.55], [4.907, 4.851, 3.423]], "Si": [[1.483, 7.664, 1.258], [1.057, 5.005, 2.53], [9.895, 5.396, 8.698], [7.144, 3.797, 7.945], [3.972, 4.527, 2.104], [3.582, 9.312, 8.482]], "Sn": [[8.871, 3.338, 4.06], [2.994, 9.317, 3.86], [0.437, 0.306, 4.304], [3.922, 4.036, 7.963], [6.925, 8.606, 8.541], [8.133, 5.893, 5.997], [3.607, 1.213, 1.89], [5.507, 8.537, 5.613], [4.249, 6.797, 10.477], [7.17, 1.426, 1.207], [0.307, 3.132, 6.525], [9.007, 1.177, 9.133], [9.578, 3.658, 0.791], [10.45, 8.434, 9.282], [3.429, 1.243, 6.311], [0.146, 0.186, 0.725], [5.937, 0.845, 3.972], [7.291, 7.672, 0.536], [0.121, 7.745, 5.929]], "Zn": [[5.02, 9.591, 0.82], [4.365, 1.481, 9.345], [6.546, 4.651, 10.672], [5.455, 3.778, 5.086], [5.953, 6.445, 2.945], [0.872, 10.6, 7.628], [2.056, 6.641, 8.102], [1.717, 2.889, 10.589]]}}, "structure_relaxed_by_dft": {"cubic_cell_side_angstrom": 10.708, "positions_angstrom": {"In": [[9.022, 6.394, 2.783], [8.26, 9.267, 3.688], [2.918, 5.689, 4.804], [8.197, 0.739, 6.302]], "O": [[3.232, 0.18, 8.242], [3.924, 7.606, 4.623], [3.91, 8.848, 9.993], [10.09, 1.464, 7.389], [6.663, 10.23, 5.338], [8.637, 0.388, 0.215], [4.545, 10.291, 2.736], [10.448, 2.15, 10.402], [4.227, 4.88, 6.15], [7.397, 5.804, 1.39], [7.177, 10.676, 2.616], [3.241, 3.097, 2.005], [10.256, 10.624, 2.546], [2.204, 8.583, 8.006], [7.687, 5.175, 4.088], [6.621, 9.386, 10.4], [1.556, 0.589, 6.007], [9.282, 7.32, 4.713], [4.039, 10.097, 5.431], [9.421, 10.271, 5.075], [9.598, 5.24, 10.371], [7.674, 2.98, 10.659], [10.485, 2.199, 4.681], [3.643, 5.877, 8.727], [10.687, 10.471, 9.422], [2.301, 3.018, 6.72], [1.27, 4.609, 4.135], [2.711, 5.522, 2.412], [8.678, 2.463, 2.239], [5.838, 4.061, 8.877], [0.448, 8.701, 0.475], [4.997, 8.92, 7.655], [6.802, 4.355, 6.432], [2.302, 6.813, 0.166], [5.302, 7.623, 1.392], [4.509, 2.03, 4.761], [2.457, 8.576, 2.111], [0.901, 3.964, 1.227], [6.16, 6.849, 9.641], [7.417, 2.087, 4.832], [8.304, 4.805, 8.381], [8.567, 7.849, 9.563], [7.933, 10.341, 8.083], [4.779, 2.162, 7.471], [8.615, 8.206, 1.917], [5.021, 0.868, 0.312], [1.562, 6.461, 6.203], [10.389, 9.038, 7.338], [9.457, 4.227, 5.759], [9.582, 6.457, 7.227], [2.025, 0.942, 0.606], [6.615, 7.879, 4.043], [6.956, 7.531, 6.736], [4.709, 4.98, 0.726], [2.267, 0.51, 3.4], [5.711, 2.164, 2.412], [7.659, 2.241, 7.935], [0.529, 6.593, 2.168], [9.94, 4.581, 2.726], [0.201, 4.199, 8.205], [1.097, 8.985, 4.609], [0.377, 6.595, 9.055], [3.211, 3.043, 9.52], [4.907, 4.835, 3.418]], "Si": [[1.479, 7.639, 1.262], [1.052, 4.972, 2.547], [9.879, 5.395, 8.694], [7.138, 3.793, 7.94], [3.968, 4.514, 2.103], [3.562, 9.296, 8.469]], "Sn": [[8.845, 3.335, 4.052], [2.987, 9.297, 3.859], [0.434, 0.315, 4.297], [3.926, 4.031, 7.945], [6.916, 8.601, 8.53], [8.117, 5.895, 5.981], [3.59, 1.208, 1.888], [5.496, 8.533, 5.611], [4.239, 6.783, 10.454], [7.149, 1.412, 1.19], [0.312, 3.148, 6.501], [8.998, 1.187, 9.119], [9.558, 3.651, 0.793], [10.436, 8.429, 9.265], [3.424, 1.247, 6.292], [0.149, 0.179, 0.724], [5.928, 0.85, 3.962], [7.275, 7.653, 0.529], [0.117, 7.745, 5.922]], "Zn": [[5.008, 9.57, 0.828], [4.353, 1.471, 9.328], [6.544, 4.639, 10.657], [5.466, 3.77, 5.067], [5.965, 6.422, 2.949], [0.887, 10.592, 7.621], [2.044, 6.603, 8.077], [1.704, 2.892, 10.556]]}}, "run_times": ["melt and quench on the learned potential PET-MAD-S 1.6 (with VASP's single points, to correct its pressure), 6 runs (98 to 101 atoms): 2,228 to 5,433 s each on 16 vCPUs (AMD EPYC, Intel Xeon).", "r²SCAN+rVV10 relaxation in VASP, 6 runs (98 to 101 atoms): 750 to 2,208 s each on 16 vCPUs (AMD EPYC, Intel Xeon).", "r²SCAN response to a field in VASP, 4 runs (98 to 101 atoms): 1,291 to 3,472 s each on 16 vCPUs (AMD EPYC, Intel Xeon).", "r²SCAN+rVV10 force constants in VASP, 4 runs (98 to 101 atoms): 1,807 to 4,738 s each on 16 vCPUs (AMD EPYC, Intel Xeon).", "r²SCAN+rVV10 elastic constants in VASP, 6 runs (98 to 101 atoms): 2,611 to 8,434 s each on 16 vCPUs (AMD EPYC, Intel Xeon).", "HSE06 levels in VASP, 4 runs (98 to 101 atoms): 248 to 294 s each on 16 vCPUs (AMD EPYC, Intel Xeon).", "r²SCAN optical spectrum in VASP, 4 runs (98 to 101 atoms): 1,422 to 2,713 s each on 16 vCPUs (AMD EPYC, Intel Xeon)."]}